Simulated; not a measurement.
{"formula": "Bi2NiTiO6", "space_group": "R3", "property": "spontaneous polarisation and its reversal", "method": {"name": "r²SCAN+U (U = 2.4 eV on Ni and 1.4 eV on Ti), by the Berry phase along a path from a relaxed non-polar structure, at 0 K", "program": "The DFT code, with our own scripts for that structure, the path, the branch and the barrier", "known_error": "In our tests on 22 ferroelectric phases, the polarisation at 0 K was typically 28% from the one measured at finite temperature and usually too high, by half or more in all five with barriers under 5 meV per atom. At worst it was 6.6 times the measured one in SrBi₂Ta₂O₉ and 3.5 times in Sn₂P₂S₆, or 1.9 and 2.3 times other published values, which we took up only after seeing those misses. No measurement tests the barrier or the field."}, "notes": ["The polarisation is the change from the reference, a non-polar structure halfway to the reversed crystal, on the one branch that the Berry phase follows over 10 points of a path from there to the crystal, which are interpolated and not relaxed. It is the charge that this route carries, and one that moves other atoms, or turns whole molecules, can give another size or the opposite sign.", "The reference was relaxed with its symmetry held, and is given with its own axes, origin and order of sites.", "The shifts of the crystal's sites run from the reference to the crystal, and are measured from the mean of the O atoms.", "The ideal field comes from the path's steepest slope of the energy against the polarisation, with the whole crystal turning over at once. Real crystals switch at far lower fields, by moving the walls between domains, if they don't break down first.", "The search went on to far references, which take a large shear, or a shift of over 1.2 Å for some atom or 0.56 Å as a root mean square.", "Of six far references that were found, DFT was given only the two that a learned potential, PET-OMat, chose after relaxing each itself. No value here is the potential's.", "References were sought only in the cell of the crystal's magnetic order. An antipolar order that needs a larger cell wasn't tried, and could lie far lower, even below the crystal.", "Where a cation has a lone pair, as Pb, Bi and Sn can, r²SCAN can greatly overstate the polar distortion, as it did in PbTiO₃ and Sn₂P₂S₆.", "The values leave out spin–orbit coupling.", "The remaining notes are on the crystal's structure and ground state.", "In our tests on oxides of divalent Mn or Ni, the gap in r²SCAN with a U was mostly too narrow, by up to 1.8 eV.", "With spin–orbit coupling a gap in r²SCAN+U is usually too narrow, so it needn't be nearer the real one than the gap without.", "r²SCAN+U can choose the wrong magnetic order, or give one to a crystal that really has none."], "caution": "Some of these results are doubtful; see the notes after them.", "structure": {"cell": {"a": 5.577, "c": 13.894}, "sites": [["Bi", "3a", 0, 0, 0], ["Bi", "3a", 0, 0, 0.4938], ["Ni", "3a", 0, 0, 0.716], ["Ti", "3a", 0, 0, 0.2193], ["O", "9b", 0.1025, 0.3621, 0.7847], ["O", "9b", 0.1065, 0.768, 0.2828]], "relaxed_in": "r²SCAN+U (U = 2.4 eV on Ni and 1.4 eV on Ti)", "starting_structure": "a calculated one from the Alexandria database"}, "values": {"spontaneous_polarisation_μC_per_cm2": 100, "switching_barrier_upper_bound_meV_per_atom": 48.3, "polar_well_depth_upper_bound_meV_per_atom": 29.6, "ideal_switching_field_upper_bound_MV_per_cm": 20.4, "its_components_along_the_axes_μC_per_cm2": {"c": 100}, "quanta_between_branches_μC_per_cm2": {"c": 178}, "shifts_along_the_polarisation_Å": {"Bi1": 0.39, "Bi2": 0.91, "Ni": 0.22, "Ti": 0.26, "O1": 0.11, "O2": -0.11}, "reference_band_gap_eV": 2.93, "reference_energy_above_the_crystal_meV_per_atom": 29.6, "reference_structure": {"space_group": "R-3", "cell": {"a": 5.642, "c": 13.341}, "sites": [["Bi", "6c", 0, 0, 0.2719], ["Ni", "3a", 0, 0, 0], ["Ti", "3b", 0, 0, 0.5], ["O", "18f", 0.0292, 0.4341, 0.2571]]}}, "ground_state": {"method": "r²SCAN+U", "program": "dft", "energy_above_hull_meV_per_atom": 27, "magnetic_order": "antiferromagnetic"}, "notes_on_the_results": {"notes": ["The path has a hump, 51% of the way from the crystal to the reference. It may be far smaller or absent on a better path, and another route could be easier. Without the hump, the barrier would be the reference's own height.", "The path has a gap at every point that was calculated.", "Another reference, in space group R-3m, lies 120 meV per atom above the crystal. Its unrelaxed path's barrier is 153 meV per atom. It gives the same polarisation.", "A far one, in space group P-1, lies 252 meV per atom above the crystal. It gives no polarisation, since its moments aren't the crystal's."]}, "run_times": {"this_property": ["r²SCAN+U relaxation, 8 runs (20 atoms, 32 k-points, spin-polarised): from 16 s (2 steps) to 50 s (18 steps) on 16 vCPUs (AMD EPYC), summing to 4.5 min.", "r²SCAN+U single point, 6 runs: from 13 s (10 atoms, 252 k-points) to 43 s (20 atoms, 144 k-points, spin-polarised) on 16 vCPUs (AMD EPYC), summing to 2.4 min.", "r²SCAN+U single point with band energies, 10 runs: from 10 s (10 atoms, 252 k-points, bands at 97 k-points) to 28 s (20 atoms, 196 k-points, bands at 63 k-points, spin-polarised) on 16 vCPUs (AMD EPYC), summing to 2.9 min.", "r²SCAN+U single point with Berry-phase polarisation, 22 runs (20 atoms, 5×5×5 k-mesh, spin-polarised): 10 to 17 s each on 16 vCPUs (AMD EPYC), summing to 5.2 min.", "The learned potential PET-OMat, screening of polarisation-switching paths (20 atoms, 6 paths): 62 s on 4 vCPUs (AMD EPYC).", "Together these used 4.1 vCPU-hours."]}}